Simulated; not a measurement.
{"formula": "Na2YPuO4", "space_group": "P2/m", "property": "orbital make-up of the electronic states", "method": {"name": "r²SCAN+U (U = 1 eV on Pu), with Löwdin's projections of the states", "program": "dft", "known_error": "We haven't tested it with a U on an f shell, and without a U another choice of orbitals often changes a share by 10 to 60% of itself, and typically moves a centre by 0.1 eV, or by 0.3 for an early metal's d and 0.7 for a metal's p."}, "notes": ["The DFT code projects the states on free atoms' orbitals, made orthogonal by Löwdin's method, and our own script averages over energy, so counts and shares are approximate.", "A shell's centre is the mean energy of the middle 80% of its filled states, over all its element's atoms, and its marks are the means around their 10% and 90% points. Its count includes its share of the bonds, so a formally empty shell has one too.", "What a shell has below the lowest energy that is counted, as in the 2s bands of N, O and F, is left out, so its count can be short.", "Energies are from the valence-band top, and states are counted down to −12 eV. A shell may have gaps between its marks, so its centre is a mean and needn't be a level. Weight in a distant band can pull a mark far out, and the centre too.", "The U lowers the filled states of the shell that it acts on and raises the empty ones, so these figures depend on its size.", "In reality the 5f states of Pu are much changed by spin–orbit coupling and by correlation, which are left out, so their figures are only a rough guide.", "The shares of the highest filled and the lowest empty state are means over any states that are degenerate with them. Those within 0.3 eV can differ, since a flatter band nearby can outweigh that state.", "The rest of the states lies in shells that aren't named, such as most elements' outer s, or in no orbital, as between the atoms. Most metals' empty p shells aren't projected on, so their neighbours' counts and shares take in part of that weight.", "The d shells of Y and Pu are wide enough to take in part of the neighbours' states, so their weight in the filled states can be too high.", "The remaining notes are on the crystal's structure and ground state.", "With spin–orbit coupling a gap in r²SCAN+U is usually too narrow, so it needn't be nearer the real one than the gap without.", "r²SCAN+U can choose the wrong magnetic order, or give one to a crystal that really has none."], "caution": "The crystal's structure or ground state is in some doubt; see the notes after the results.", "values": {"filled_shells": {"Y 4d": {"electrons_per_atom": 1.2, "centre_eV": -4.46, "lower_mark_eV": -5.3, "upper_mark_eV": -3.2}, "Pu 6d": {"electrons_per_atom": 1.3, "centre_eV": -4.59, "lower_mark_eV": -5.3, "upper_mark_eV": -3.6}, "Pu 5f": {"electrons_per_atom": 5.3, "centre_eV": -0.74, "lower_mark_eV": -3.1, "upper_mark_eV": -0.1}, "O 2p": {"electrons_per_atom": 5.0, "centre_eV": -4.01, "lower_mark_eV": -5.0, "upper_mark_eV": -3.2}}, "shares_within_0.3_eV_of_the_valence_band_top_percent": {"Pu 5f": 90, "O 2p": 7, "Y 4d": 1, "Pu 6d": 1, "the rest": 1}, "shares_within_0.3_eV_of_the_conduction_band_bottom_percent": {"Pu 5f": 82, "Pu 6d": 7, "O 2p": 4, "Y 4d": 3, "the rest": 4}, "shares_of_the_highest_filled_state_percent": {"Pu 5f": 92, "O 2p": 7, "the rest": 1}, "shares_of_the_lowest_empty_state_percent": {"Pu 5f": 87, "Pu 6d": 5, "Y 4d": 4, "O 2p": 3, "the rest": 2}}, "structure": {"cell": {"a": 5.887, "b": 3.455, "c": 6.06, "beta": 110.35}, "sites": [["Na", "1a", 0, 0, 0], ["Na", "1f", 0, 0.5, 0.5], ["Y", "1e", 0.5, 0.5, 0], ["Pu", "1g", 0.5, 0, 0.5], ["O", "2m", 0.2853, 0, 0.7686], ["O", "2n", 0.2828, 0.5, 0.2493]], "relaxed_in": "r²SCAN+U (U = 1 eV on Pu)", "starting_structure": "a calculated one from the Alexandria database"}, "ground_state": {"method": "r²SCAN+U", "program": "dft", "energy_above_hull_meV_per_atom": 20, "magnetic_order": "antiferromagnetic"}, "notes_on_the_results": {"notes": ["The remaining notes are on the crystal's structure and ground state.", "The ground state's moments on plutonium are the spins alone, without the orbital moments that spin–orbit coupling brings. The real moments on plutonium, and their order, may be quite different, or they may vanish.", "The electrons with a U may settle in several states, and this is the lowest that a search found in this cell."]}, "run_times": {"this_property": ["r²SCAN+U single point with density of states (16 atoms, 84 k-points, 768-point k-mesh for the density of states, spin-polarised): 60 s on 16 vCPUs (Intel Xeon)."]}}